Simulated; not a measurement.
{"formula": "LiAc2NpS6", "space_group": "P2_1/c", "property": "Bader charges", "method": {"name": "r²SCAN, with Bader's analysis of the density", "program": "our DFT code", "known_error": "In our tests on over 100 crystals, our DFT code's and VASP's mean charges of an element differed by 0.01 e in the median, and by about 0.3 e at most, in perchlorates, where our DFT code's match a calculation with all the electrons."}, "notes": ["Sites are numbered by element in the order of the structure's list, and are given only where an element's atoms differ by 0.05 e or more.", "A Bader charge is not an oxidation state: in a salt it's usually smaller, and in an alloy it also counts how the atoms share the space.", "Our own script averages the atoms' charges, and gives any maximum of the density on a bond between two like atoms of a non-metal or metalloid to those atoms.", "The values leave out spin–orbit coupling.", "The remaining notes are on the crystal's structure and ground state.", "A partly filled 5f shell has several states in r²SCAN, and a calculation can end in one that is up to 0.1 eV per atom above the lowest, with another gap and another ranking of the magnetic orders.", "The ground state's moments on neptunium are the spins alone, without the orbital moments that spin–orbit coupling brings. The real moments on neptunium, and their order, may be quite different, or they may vanish.", "r²SCAN puts the filled 5f levels of neptunium too high and the empty ones too low, so the real gap may be much wider than r²SCAN's.", "With spin–orbit coupling a gap in r²SCAN is usually too narrow, so it needn't be nearer the real one than the gap without.", "r²SCAN can choose the wrong magnetic order, or give one to a crystal that really has none."], "values": {"mean_charges_e": {"Li": 0.9, "Ac": 2.12, "Np": 2.01, "S": -1.19}, "charges_of_unlike_sites_e": {"S1": -1.19, "S2": -1.23, "S3": -1.17}, "mean_basin_volumes_Å3": {"Li": 3.7, "Ac": 24.5, "Np": 17.5, "S": 29.5}}, "structure": {"cell": {"a": 6.775, "b": 7.518, "c": 11.72, "beta": 124}, "sites": [["Li", "2a", 0, 0, 0], ["Ac", "4e", 0.2191, 0.0912, 0.7497], ["Np", "2d", 0.5, 0, 0.5], ["S", "4e", 0.1347, 0.1837, 0.4493], ["S", "4e", 0.2681, 0.6962, 0.4457], ["S", "4e", 0.3528, 0.0266, 0.2459]], "relaxed_in": "r²SCAN", "starting_structure": "a calculated one from the Alexandria database"}, "ground_state": {"method": "r²SCAN", "program": "our DFT code", "energy_above_hull_meV_per_atom": 66, "magnetic_order": "antiferromagnetic"}, "run_times": {"this_property": ["Our DFT code, r²SCAN single point with Bader charges (20 atoms, 90 k-points, spin-polarised): 5.1 min on 16 vCPUs (Intel Xeon)."]}}